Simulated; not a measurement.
{"step": "CH2CC* → CHCC* + H*", "face": "IrSi(011)", "about": "Part of a network of reactions for the thermal atomic layer deposition of IrSi on itself. The slab was cut from the crystal at rev-vdW-DF2's lattice (a = 5.556, b = 3.295, c = 6.265 Å), and is 7.4 Å thick, with its lowest 50% of atoms held and Si outermost. In rev-vdW-DF2 it had the lowest surface energy, by only 1 to 3%, of 38 endings of 9 low-index faces that aren't polar, each in its smallest cell, at chemical potentials midway between those of the film's equilibria with its two neighbouring solids. In rev-vdW-DF2's tests of this slab with Cl, CO and an adatom, a finer k-mesh than the energies' moved an energy of adsorption by up to 0.03 eV (1.6%), and more held layers by 0.07 eV (4.1%), where the percentages are of those energies' mean size.", "method": "Plane-wave PAW DFT in our DFT code. rev-vdW-DF2 made the structures and vibrations, from starts that learned potentials proposed, and r²SCAN+rVV10, optB88-vdW and RPBE are single points on those structures. optB88-vdW is close kin to rev-vdW-DF2, so their agreement shows little, and RPBE has no dispersion, so it binds large fragments too weakly. A star marks what is adsorbed. Each fragment is alone in its cell on a clean face, where a film that grows is crowded and rough. Energies are electronic, with no zero-point energy unless they say so. The slab is Ir48Si48, with its lowest 48 atoms held, in a cell of 1.57 nm² by 22.5 Å, with a dipole correction. Its k-mesh is 2×2 shifted for structures and 2×2 shifted for energies, which are extrapolated from a Gaussian smearing of 0.2 eV. Each energy had a search for lower electronic states. rev-vdW-DF2's also tested for a magnet, and the other methods have spin only where it found one. Wavenumbers are with the slab held still, so by the reduced mass the stretch of a bond to one of its atoms is too low, by up to about half where that atom is much the lighter. Reactants and products are each at their lowest found, and apart, from runs that aren't among those timed here. Atoms count as bonded within 1.22 times the sum of their covalent radii plus 0.1 Å, and hollows of different stacking aren't told apart.", "search": "The learned potential PET-MAD began 18 scans and 40 guesses with the bonds half made, and refined the lowest, which it also tried at 24 other places. Another learned potential climbed from 32 copies of the lowest tops. DFT tried 3 of the lowest paths, and a lower one may exist. Moves between sites and conformers are taken to be faster than the step. One calculator jumped between all these structures, which is the likely cause of any warning on its trajectory's energy.", "known_errors": ["Against 15 barriers of small molecules on Ru, Rh, Ir and NiAl, derived from measurements (three are those of functionals that match molecular beams, one of them RPBE), the mean absolute error was 0.41 eV (46% of the mean size) in rev-vdW-DF2, 0.50 (55%) in r²SCAN+rVV10, 0.35 (39%) in optB88-vdW and 0.16 (18%) in RPBE. On average rev-vdW-DF2 put the 7 from the gas 0.56 eV (77%) too low, the 5 splittings on the surface 0.29 eV (31%) too low and the 3 recombinations 0.28 eV (22%) too high. In rev-vdW-DF2, 29 differences between them of over 0.2 eV (0.87 on average) were 58% off, and 86% had the right sign. So rev-vdW-DF2 missed our pass mark (0.2 eV and 25%, with differences under 50% off and 85% right in sign). RPBE met it. Trends between faces are barely tested. No measured case had a halogen, a precursor or a large ligand, or was on Mo or a silicide.", "A random 162 steps were searched again on PET-MAD alone, about three times as hard and from another seed. In rev-vdW-DF2 its top was over 0.1 eV lower (about 14% of a typical barrier) in 24, and that much higher in 11. Only 10 of the lower ones were converged saddles that lead to the products, and those were at most 0.5 eV lower.", "As a test of the program alone, VASP made r²SCAN+rVV10 single points on the same structures for 1099 steps of smaller fragments without spin. Its barriers differed from our DFT code's by a mean 0.004 eV (0.6% of their mean size), and by at most 0.03."], "outcome": "The top is a saddle that was converged on DFT's forces, with a negative curvature along its mode. DFT relaxations from its two sides gave the structures before and after it. Those could stop at 0.05 eV/Å, so either may be a shelf and no true minimum.", "top_above_the_reactants_eV": {"rev-vdW-DF2": 1.27, "r²SCAN+rVV10": 1.41, "optB88-vdW": 1.25, "RPBE": 1.56, "range": "0.31 eV, 23% of their mean size (0.16 eV without RPBE)"}, "reaction_energy_eV": {"rev-vdW-DF2": 0.43, "r²SCAN+rVV10": 0.31, "optB88-vdW": 0.56, "RPBE": 0.83, "range": "0.52 eV, 98% of their mean size (0.25 eV without RPBE)", "signs": "agree"}, "rates": {"about": "By transition-state theory, at kT/h over the highest in free energy of the top and the two sides, with no tunnelling, diffusion or count of equivalent paths. Where two fragments meet, a constant is per site, and is to be multiplied by both coverages. The adsorbate's atoms vibrate harmonically on a rigid slab, with imaginary modes and those under 50 cm⁻¹ raised to that, which understates the entropy of what is loosely bound.", "°C": [200, 300, 400], "forward": {"rev-vdW-DF2_zero_point_change_to_the_top_eV": -0.21, "rev-vdW-DF2_prefactor_over_the_top_at_300_°C_per_s": "6.4e+12", "log10_rate_constant_per_s": {"rev-vdW-DF2": [1.5, 3.5, 5.0], "r²SCAN+rVV10": [0.0, 2.3, 3.9], "optB88-vdW": [1.7, 3.7, 5.1], "RPBE": [-1.6, 1.0, 2.8], "range": [3.3, 2.7, 2.3], "range_without_RPBE": [1.7, 1.4, 1.2]}}, "backward": {"rev-vdW-DF2_zero_point_change_to_the_top_eV": -0.07, "rev-vdW-DF2_prefactor_over_the_top_at_300_°C_per_s": "9.3e+12", "log10_rate_constant_per_s": {"rev-vdW-DF2": [4.8, 6.3, 7.3], "r²SCAN+rVV10": [2.1, 4.0, 5.4], "optB88-vdW": [6.4, 7.6, 8.4], "RPBE": [6.0, 7.2, 8.1], "range": [4.3, 3.6, 3.0], "range_without_RPBE": [4.3, 3.6, 3.0]}}}, "in_rev-vdW-DF2": {"apart": {"CH2CC*": "C to 2 Ir and 2 Si; C to 1 Si", "CHCC*": "C to 2 Ir and 1 Si; C to 1 Ir; C to 1 Ir and 1 Si", "H*": "H to 1 Ir"}, "along_the_path": {"before": {"eV_against_the_top_on_the_structures_mesh": -1.15, "parting_C3–H4_Å": 1.1, "bonded": "C to 2 Ir and 1 Si; C to 1 Ir; C to 1 Si"}, "top": {"eV_against_the_top_on_the_structures_mesh": 0.0, "parting_C3–H4_Å": 1.52, "bonded": "C to 2 Ir and 1 Si; C to 1 Si; H to 1 Ir"}, "after": {"eV_against_the_top_on_the_structures_mesh": -0.9, "parting_C3–H4_Å": 3.07, "bonded": "C to 2 Ir and 1 Si; C to 1 Ir; C to 1 Ir and 1 Si; H to 1 Ir"}}, "at_the_top": {"bonds_to_the_slab_Å": {"C1–Si(s)": [1.9], "C1–Ir(s)": [2.22, 2.33], "C3–Si(s)": [2.01], "H4–Ir(s)": [1.78]}, "own_bonds_Å": {"C1–C2": 1.3, "C2–C3": 1.36, "C3–H5": 1.1}, "bader_charge_e": -1.27, "bader_charges_e": {"C1": -0.72, "C2": -0.2, "C3": -0.49, "H4": 0.04, "H5": 0.09}, "work_function_eV": {"clean": 4.95, "with_it": 4.77}, "d_band_centre_of_the_bonded_atoms_when_clean_eV": -2.1, "largest_move_of_a_slab_atom_Å": 0.26, "wavenumbers_cm-1": "1038i 196 269 283 311 356 369 545 652 897 1000 1066 1161 1699 3035", "structure_Å": "C1 0.00 0.00 0.98; C2 1.10 -0.46 1.51; C3 2.38 -0.88 1.70; H4 3.16 0.15 0.90; H5 2.81 -0.97 2.70; Ir(s) -0.69 -1.17 -0.78; Ir(s) 0.98 1.33 -0.67; Si(s) -1.38 1.09 0.26; Si(s) 3.23 -1.91 0.20; Ir(s) 3.61 0.34 -0.81"}}, "run_times": ["a search for a fragment's poses with the learned potential PET-MAD (101 atoms): 338 s on 16 vCPUs (AMD EPYC).", "a search for a step's saddles with the learned potential PET-MAD (101 atoms): 985 s on 16 vCPUs (AMD EPYC).", "rev-vdW-DF2 search for a saddle and its ends in our DFT code, with the learned potential PET-MAD choosing the steps, 2 runs (101 atoms): 902 to 1,784 s each on 16 vCPUs (AMD EPYC, Intel Xeon).", "rev-vdW-DF2 relaxation of a slab in our DFT code (96 atoms): 55 s on 16 vCPUs (AMD EPYC).", "rev-vdW-DF2 single point on a slab in our DFT code, with a search for lower electronic states, 3 runs (96 to 101 atoms): 24 to 245 s each on 16 vCPUs (AMD EPYC).", "r²SCAN+rVV10 single point on a slab in our DFT code, with a search for lower electronic states, 2 runs (96 to 101 atoms): 126 to 178 s each on 16 vCPUs (AMD EPYC, Intel Xeon).", "optB88-vdW single point on a slab in our DFT code, with a search for lower electronic states, 2 runs (96 to 101 atoms): 24 to 47 s each on 16 vCPUs (AMD EPYC).", "RPBE single point on a slab in our DFT code, with a search for lower electronic states, 2 runs (96 to 101 atoms): 22 to 37 s each on 16 vCPUs (AMD EPYC).", "searches for saddles and their ends with a learned potential, and not DFT (101 atoms): 16 s on one shared H100.", "rev-vdW-DF2 force constants of an adsorbate by finite differences in our DFT code (101 atoms): 556 s on 16 vCPUs (AMD EPYC)."]}